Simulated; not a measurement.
{"compound": "Ce(C5HMe4)3", "formula": "C27H39Ce", "g_per_mol": 503.7, "ligands_with_charges_guessed_from_their_bond_lengths": {"C5HMe4": "Cc1c(C)c(C)[cH-]c1C, bound by 5 C"}, "crystal": "The start is a measured structure (at 163 K, Evans et al., 2006, doi:10.1021/ic061485g; COD 4333136). As it's used here, it's in R-3 and is made of molecules, with 2 C27H39Ce in a primitive cell.", "method": "Plane-wave PAW DFT in VASP 6.6.1, at 520 eV, without spin–orbit coupling. rev-vdW-DF2 relaxed the crystal, with its cell and in its starting symmetry unless a mode at Γ proved clearly unstable, and the free molecule. r²SCAN-D4, r²SCAN+rVV10 and, in all but the dearest crystals, PBE0-D4 are single points on those structures. The compound is taken to stay this crystal and to evaporate whole: melting, other crystal forms, the loss of a ligand and decomposition weren't calculated, so a value doesn't show that it can be sublimed. Each molecule is in a cube that keeps it over 9 Å from its images, with a dipole correction. The crystal's k-mesh is 2×2×2 for its energies, in a primitive cell of 10.6×10.6×10.6 Å, and repeats over at least 10.5 Å for its relaxation. PBE0's exact exchange is cut off at 7 Å in both phases. No larger or smaller molecule was tried in the vapour. Every method shares rev-vdW-DF2's harmonic vibrations. The crystal has no thermal expansion or disorder, which overstates the entropy of sublimation and the pressure. The gas is ideal, with one conformer and any mirror image. Above its melting point the real pressure is the liquid's, which is lower. The vibrations come from finite differences, of 0.015 Å in the gas and 0.015 Å in the crystal, in a cell of 134 atoms at one k-point, with Phonopy and no dipole–dipole correction. Imaginary modes count as real, and none as under 8 cm⁻¹. By our own approximation, each group that can turn has a weak further spring, so that its entropy tends to a free rotor's and doesn't grow without limit.", "known_errors": ["In a check against measurements, rev-vdW-DF2 met our marks for enthalpies and temperatures, but missed our mark for changes between like compounds. They're mostly halides, carbonyls, cyclopentadienyls and β-diketonates, with no amide or alkoxide. Some vibrations, single points and gases' shapes were redone after its first scores.", "On 69 measured crystals the enthalpy's mean error was 13% in rev-vdW-DF2, 13% in r²SCAN-D4, 19% in r²SCAN+rVV10 and 11% in PBE0-D4, with biases of +8%, +3%, +17% and +3%. Part of that is the measurements', as two of one compound differ by 13% on average, in the 39 that have several. In rev-vdW-DF2 the change between 92 like pairs was off by 14 kJ/mol (81% of its mean size), with the right sign in 40 of the 53 changes of 10 kJ/mol or more.", "On 29, the kelvins at which a measured pressure is reached were off by 8%, 12%, 8% and 12%, in that order of methods, and the pressures by a mean 1.0, 1.6, 1.0 and 1.7 powers of ten. For the 16 metal-organics, hypothetical packings included, log10 of the calculated pressure over the measured one averaged +1.2, +1.9, +0.1 and +2.4, and 9 M(acac)3's entropies of sublimation were 12 to 20% too high, which r²SCAN+rVV10's high enthalpies offset.", "Hypothetical packings were off by 24% in 25 enthalpies and 15% in 6 temperatures, in rev-vdW-DF2. The worst temperature, ZrBr4's, was off by -44%.", "A second DFT program, our DFT code, repeated 44 early crystals' static energies on the same structures. It differed by a mean 1.5% in r²SCAN+rVV10, but was always lower in rev-vdW-DF2: by 4 to 7% for compounds with carbon, and by up to 18% for halides.", "In small crystals, 680 eV (six tested) or finer grids (five) moved the static energies by 0.6% at most. Another 3 Å on the least vacuum and the mesh's least repeat (eleven) moved them by up to 0.3%, or 2% in SbI3. A larger cell for the vibrations moved six crystals' entropies by up to 1.6%, and their lowest optical modes by up to 7%, but in 39 whose first cell had forces of over 0.04 eV/Å it moved the entropy by up to 6%, and in 17 of those a low mode by 10 to 58%. ", "For a random 30 early molecules of over 35 atoms, a longer search of the gas's shapes, from another seed, gained at most 0.6 kJ/mol (0.3% of the static energy). "], "spin": {"net_unpaired_electrons": "0", "about": "No other spin of the crystal's own molecule was calculated. The 4f shell of Ce is held in the core, and isn't counted."}, "sublimation": [{"change": "Ce(C5HMe4)3, crystal → Ce(C5HMe4)3, gas", "static_energy_kJ_per_mol": {"rev-vdW-DF2": 154.3, "r²SCAN-D4": 135.7, "r²SCAN+rVV10": 160.7, "PBE0-D4": 126.6, "range": "34.1 kJ/mol, 24% of their mean size"}, "enthalpy_at_298_K_kJ_per_mol": {"rev-vdW-DF2": 150.2, "r²SCAN-D4": 131.6, "r²SCAN+rVV10": 156.5, "PBE0-D4": 122.5, "range": "34.0 kJ/mol, 24% of their mean size"}, "entropy_at_298_K_and_1_bar_J_per_mol_K": 238, "zero_point_change_kJ_per_mol": -3.5}], "vapour_pressure_over_the_crystal": {"°C": [25, 200, 250, 300], "log10_Pa": {"r²SCAN-D4": [-5.6, 2.8, 4.2, 5.3], "r²SCAN+rVV10": [-10.0, 0.1, 1.7, 3.0], "PBE0-D4": [-4.0, 3.9, 5.1, 6.1]}, "K_at_which_it_is_133_Pa_(1_Torr)": {"rev-vdW-DF2": 516, "r²SCAN-D4": 450, "r²SCAN+rVV10": 538, "PBE0-D4": 419, "range": "119 K, 25% of their mean size"}}, "parts_of_the_first_static_energy_kJ_per_mol": {"parting_the_rigid_molecules_in_rev-vdW-DF2": 158.0, "their_relaxing_in_the_gas_in_rev-vdW-DF2": -3.7, "the_D4_term_of_r²SCAN-D4": 91.7, "the_D4_term_of_PBE0-D4": 145.5}, "in_rev-vdW-DF2": {"mean_bonds_Å": {"measured": {"Ce–C": 2.821}, "relaxed_crystal": {"Ce–C": 2.838}, "gas": {"Ce–C": 2.838}}, "crystal": {"density_g_per_cm3": 1.445, "short_contacts_between_molecules_Å": {"C···H": 2.67, "H···H": 2.21, "C···C": 3.59}, "lowest_optical_modes_at_Γ_cm-1": "31 42 44 44 44 46 46 56 56 58 66 66", "space_group": "R-3", "hall_symbol": "-R 3", "cell_Å_and_degrees": [15.635, 15.635, 16.405, 90.0, 90.0, 120.0], "fractional_sites": "Ce 0.0000 0.0000 0.7524; C 0.1603 0.9725 0.5934; C 0.4903 0.6376 0.5760; C 0.9903 0.7635 0.6543; C 0.3236 0.4308 0.5154; C 0.1778 0.0007 0.7515; C 0.1293 0.9448 0.6807; C 0.1285 0.9442 0.8216; C 0.0508 0.8512 0.7076; C 0.0502 0.8510 0.7943; H 0.2132 0.0519 0.5871; H 0.1965 0.9326 0.5687; H 0.0970 0.9544 0.5527; H 0.5596 0.7086 0.5816; H 0.4335 0.6437 0.6120; H 0.8343 0.2472 0.2730; H 0.9908 0.7846 0.5901; H 0.0186 0.7114 0.6552; H 0.9127 0.7209 0.6741; H 0.3658 0.3937 0.5310; H 0.2541 0.3751 0.4866; H 0.3046 0.4527 0.5735; H 0.2422 0.0746 0.7522"}, "gas": {"Ce(C5HMe4)3": {"search": "The learned potential OrbMol-v2 relaxed 32 shaken starts, with any groups turned, and no other isomer tried. DFT relaxed the shape that it has in the crystal's start, and the potential's lowest. They ended within 0.3 kJ/mol.", "ligand_atoms_at_bonding_distance": "Ce has 15 C", "dipole_D": 0.03, "symmetry_within_0.3_Å": {"symmetry_number": 3}, "lowest_modes_cm-1": "35 35 44 58 72 73 73 79 83 83 94 94", "structure_Å": "Ce 0.000 0.000 0.000; C -0.346 -2.598 2.690; C -0.986 2.536 2.589; C 2.920 -2.258 -0.694; C 2.280 2.876 -0.795; C -1.615 -2.845 -1.845; C -2.254 2.289 -1.945; C -3.150 -1.979 1.390; C -3.546 1.198 1.328; C 3.033 -1.191 2.270; C 2.637 1.986 2.208; C 0.711 -1.595 -3.567; C 0.315 1.582 -3.629; C -0.302 0.016 2.759; C 2.522 0.292 -1.122; C -2.220 -0.309 -1.637; C -0.871 -1.226 2.372; C -1.156 1.066 2.328; C 2.667 -0.837 -0.273; C 2.382 1.455 -0.318; C -1.368 -1.374 -2.032; C -1.654 0.917 -2.077; C -2.119 -0.947 1.734; C -2.295 0.464 1.706; C 2.665 -0.364 1.076; C 2.489 1.048 1.048; C -0.283 -0.806 -2.768; C -0.459 0.605 -2.796; H 0.624 -2.542 3.203; H -1.039 -3.148 3.351; H -0.212 -3.232 1.793; H -0.034 2.739 3.099; H -1.007 3.148 1.667; H -1.795 2.924 3.232; H 2.891 -2.358 -1.788; H 3.913 -2.604 -0.357; H 2.188 -2.974 -0.274; H 2.232 2.924 -1.891; H 1.393 3.406 -0.399; H 3.157 3.468 -0.476; H -2.527 -3.022 -1.260; H -1.740 -3.356 -2.816; H -0.784 -3.364 -1.331; H -3.185 2.259 -1.363; H -1.579 3.016 -1.456; H -2.496 2.716 -2.935; H -2.694 -2.934 1.085; H -3.791 -2.198 2.265; H -3.821 -1.655 0.581; H -4.225 1.287 2.197; H -4.113 0.688 0.535; H -3.337 2.223 0.984; H 2.711 -2.239 2.162; H 4.130 -1.208 2.411; H 2.600 -0.803 3.204; H 3.696 2.277 2.343; H 2.308 1.539 3.158; H 2.069 2.917 2.061; H 0.946 -2.562 -3.095; H 0.312 -1.821 -4.574; H 1.658 -1.056 -3.716; H -0.122 1.664 -4.642; H 1.367 1.286 -3.762; H 0.304 2.594 -3.196; H 0.635 0.144 3.297; H 2.518 0.270 -2.210; H -3.153 -0.414 -1.087"}}}, "run_times": ["r²SCAN single point on a molecule, to choose its spin, in VASP (67 atoms): 62 s on 32 vCPUs (AMD EPYC).", "rev-vdW-DF2 relaxation of a crystal and its cell in VASP (134 atoms): 334 s on 16 vCPUs (AMD EPYC).", "rev-vdW-DF2 force constants of a crystal by finite differences in VASP (134 atoms): 3,792 s on 16 vCPUs (AMD EPYC).", "phonons and free energies from the force constants, in Phonopy (134 atoms): 5 s on 4 vCPUs (AMD EPYC).", "single points on a crystal, up to r²SCAN+rVV10, in VASP (134 atoms): 2,128 s on 16 vCPUs (AMD EPYC).", "single points on a crystal, up to PBE0, in VASP (134 atoms): 4,417 s on 16 vCPUs (AMD EPYC).", "rev-vdW-DF2 single point on a molecule in its crystal's shape, in VASP (67 atoms): 96 s on 32 vCPUs (Intel Xeon).", "a search of a molecule's shapes, with the learned potential OrbMol-v2 (67 atoms): 324 s on 8 vCPUs (Intel Xeon).", "rev-vdW-DF2 relaxation of a molecule in VASP, 2 runs (67 atoms): 486 to 903 s each on 32 vCPUs (AMD EPYC, Intel Xeon).", "rev-vdW-DF2 force constants of a molecule by finite differences in VASP, 3 runs (67 atoms): 955 to 1,326 s each on 32 vCPUs (AMD EPYC).", "single points on a molecule, up to r²SCAN+rVV10, in VASP (67 atoms): 481 s on 32 vCPUs (Intel Xeon).", "single points on a molecule, up to PBE0, in VASP (67 atoms): 288 s on 32 vCPUs (Intel Xeon)."]}